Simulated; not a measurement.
{"formula": "CrMn2AsN", "space_group": "I-42m", "property": "magnetic ground state among collinear orders", "method": {"name": "r²SCAN", "program": "dft", "known_error": "On metals of V to Ni other than oxides and halides in our tests, it told rightly whether a magnet has a net moment or is an antiferromagnet in 82 of 96, made strong magnets' net moments 14% too large on average, and gave moments to 13 of 22 that have no magnetic order. Its competing phases and elements may have used any of our builds. Put on one zero, their energies agreed within 0.13 meV per atom in nine of ten, but about one magnetic run in fifty ended in another state."}, "notes": ["The moments are spins alone, and a site's is that within a sphere whose radius is about 0.4 of its atom's shortest bond.", "A label such as As2 counts that element's sites, in the structure's order.", "Plain r²SCAN's moments in the antiferromagnetic metals that we tested were about right where the measured ones are large, but 1 to 2 μB too high where those are about 2 μB or less. Plain r²SCAN also gives moments, small or large, to many metals that have no magnetic order.", "r²SCAN's large moments on Mn made several metals' volumes over 5% too large in our tests."], "caution": "Some of these results are doubtful; see the notes after them.", "values": {"magnetic_order": "antiferromagnetic", "kind_of_order_is_decided_in_this_method": true, "net_moment_μB_per_formula_unit": 0.0, "site_moments_μB": {"Cr": [2.88, -2.88], "Mn": [3.43, -3.43], "As2": [0.08, -0.08]}, "list_of_orders": [{"order": "spins opposed in all of the Mn–Mn pairs at 2.83 Å, half of the Cr–Mn pairs at 2.89 Å, all of the Cr–Cr pairs at 3.88 Å, none of the Mn–Mn pairs at 4.00 Å and all of the Cr–Cr pairs at 4.17 Å", "energy_meV_per_magnetic_atom": -21}, {"order": "the ground state's order (spins opposed in all of the Mn–Mn pairs at 2.83 Å, half of the Cr–Mn pairs at 2.89 Å, none of the Cr–Cr pairs at 3.88 Å, none of the Mn–Mn pairs at 4.00 Å and all of the Cr–Cr pairs at 4.17 Å)", "energy_meV_per_magnetic_atom": -19.5}, {"order": "spins opposed in all of the Mn–Mn pairs at 2.83 Å, half of the Cr–Mn pairs at 2.89 Å, none of the Cr–Cr pairs at 3.88 Å, none of the Mn–Mn pairs at 4.00 Å and none of the Cr–Cr pairs at 4.17 Å", "energy_meV_per_magnetic_atom": -11.9}, {"order": "Cr opposed to Mn (spins opposed in none of the Mn–Mn pairs at 2.83 Å, all of the Cr–Mn pairs at 2.89 Å, none of the Cr–Cr pairs at 3.88 Å, none of the Mn–Mn pairs at 4.00 Å and none of the Cr–Cr pairs at 4.17 Å)", "energy_meV_per_magnetic_atom": 0}, {"order": "spins opposed in half of the Mn–Mn pairs at 2.83 Å, half of the Cr–Mn pairs at 2.89 Å, none of the Cr–Cr pairs at 3.88 Å, all of the Mn–Mn pairs at 4.00 Å and all of the Cr–Cr pairs at 4.17 Å", "energy_meV_per_magnetic_atom": 17.4}]}, "structure": {"cell": {"a": 5.633, "c": 8.401}, "sites": [["Cr", "4c", 0, 0.5, 0], ["Mn", "8i", 0.2029, 0.2029, 0.2376], ["As", "2a", 0, 0, 0], ["As", "2b", 0, 0, 0.5], ["N", "4d", 0, 0.5, 0.25]], "relaxed_in": "r²SCAN", "starting_structure": "a calculated one, made by putting other elements into a structure from the Materials Project or the Crystallography Open Database and relaxing it with the learned potential PET-OMat"}, "ground_state": {"method": "r²SCAN", "program": "dft", "energy_above_hull_meV_per_atom": 105}, "notes_on_the_results": {"notes": ["By their coarse meshes of k-points, the list's energies can be several meV off.", "The crystal's relaxation began in space group I4/mcm with 10 atoms in the primitive cell, and didn't keep that symmetry.", "Spins are opposed in all of the Cr–Mn pairs at 2.84 Å and in all of the Mn–Mn pairs at 2.87 Å. The pairs that N bridges at over 140° are Mn–N–Mn at 4.05 Å (174°), all parallel; and Cr–N–Cr at 4.20 Å (180°), all opposed.", "This is the lowest state found from 23 collinear starts. The list's distances and energies, per Cr or Mn atom, are from rougher runs with fewer k-points, on the structure relaxed from parallel spins. With the two compared states relaxed and with the full k-points, this state lies 51 meV per Cr or Mn atom below the state that parallel spins led to. The order that is lowest in the list ends 6.7 meV per Cr or Mn atom above this one. Some spins of a parallel start turned over by themselves, so there is no relaxed parallel state to compare with. The list leaves out further states, from +0.2 up.", "By our own fit to the orders' energies, the couplings compete. So a non-collinear order, which this search leaves out, may be lower.", "This order ends lower than in the list, after a relaxation that strains the crystal by up to 2.7% and shifts atoms by up to 0.15 Å."]}}